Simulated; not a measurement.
{"formula": "Fe2Al3Si", "space_group": "Fd-3m", "property": "electron–phonon coupling and superconductivity", "method": {"name": "An attempt at harmonic phonons and their coupling to the electrons by linear response in r²SCAN, without spin–orbit coupling, and then at the isotropic Eliashberg equations, with an assumed μ* of 0.13, the conventional value (arXiv:cond-mat/9604124), which we take at the phonons' root mean square energy", "program": "dft", "known_error": "In our tests on 39 superconductors it gave 0.3 to 5.5 times the measured transition temperature, and typically 1.3 times, on 20 its λ was typically 1.5 times the value inferred from experiment, and a few metals that hardly superconduct, or don't, got transitions of up to 12 K."}, "notes": ["The remaining notes are on the crystal's structure and ground state.", "r²SCAN puts the magnetic metals Cr, Fe and Co too low in energy beside many of their compounds, so one that has been made can seem unstable, most of all where that element is among its competing phases.", "r²SCAN can give a metal moments that are too large, or that the real one lacks, and can choose the wrong order."], "caution": "Some of these results are doubtful; see the notes after them.", "values": {"electron_phonon_coupling_lambda": null, "superconducting_temperature_K": null}, "structure": {"origin_choice": 2, "cell": {"a": 10.727}, "sites": [["Fe", "32e", 0.2148, 0.2148, 0.2148], ["Al", "48f", 0.4232, 0.125, 0.125], ["Si", "16c", 0, 0, 0]], "relaxed_in": "r²SCAN", "starting_structure": "a calculated one from the Materials Project"}, "ground_state": {"method": "r²SCAN", "program": "dft", "energy_above_hull_meV_per_atom": 8, "magnetic_order": "antiferromagnetic"}, "notes_on_the_results": {"notes": ["No value is given. The ground state has moments, which a run in PBEsol didn't keep, and this calculation is of the crystal without them.", "The run's numbers follow all the same. They may be far off.", "The DFT code relaxed the crystal again in r²SCAN, where its volume is 1.7% smaller. Linear response gave its harmonic phonons and their coupling to the electrons, on a mesh that stands for a supercell 15 Å wide. The electrons' smearing of 0.4 eV, with which the phonons were calculated, can hide a weak charge-density wave. For the sums over the Fermi surface, the phonons and their coupling were interpolated onto a much denser mesh.", "Coupling: λ = 0.27, with 0.52 states per eV per atom at r²SCAN's Fermi level. The phonons that couple have a logarithmic mean of 29.0 meV and a root mean square of 32.4 meV, so λ⟨ω²⟩ = 288 meV². That product goes inversely as the mass of the atoms that move, so it weighs light atoms most, and compares the strength of scattering only between crystals of like masses. The highest phonon is 53.8 meV.", "Phonons under 29.7 meV give half of λ. By wavevector, the 49% of the zone that couples most strongly gives half. The three lowest of the 72 branches give 8%. By the atoms that move, Fe gives 0.12, Al gives 0.13 and Si gives 0.03.", "Transition: the isotropic Eliashberg equations give none down to 0.1 K with an assumed repulsion of μ* = 0.13, or even 0.10.", "The coupling makes the electrons 1 + λ = 1.27 times as heavy, and with that their heat capacity over the temperature is γ = 9.42 mJ/(mol K²) per formula unit. The bands alone give a plasma energy of E = 2.7 eV and a Fermi speed of v = 0.26 × 10⁶ m/s, in the mean over directions. With no isotropic transition, no gap, penetration depth or coherence length is given.", "With an eighth of the points on the mesh for the Fermi surface, λ comes out 3% higher. The full mesh's density of states is within 3% of the converged one. The phonons' own mesh wasn't refined."]}, "run_times": {"this_property": ["r²SCAN single point, 2 runs (24 atoms): 9 s (3×3×3 k-mesh) and 15 s (7×7×7 k-mesh) on 4 vCPUs (AMD EPYC).", "r²SCAN relaxation (24 atoms, 5×5×5 k-mesh, 6 steps): 9 s on 16 vCPUs (AMD EPYC).", "r²SCAN DFPT electron–phonon coupling with its ground state, Boltzmann resistivity and Eliashberg equations (24 atoms, 4×4×4 k-mesh, 2×2×2 q-mesh, 12×12×12 fine k- and q-mesh): 6.5 h on 60 vCPUs (Intel Xeon).", "Together these used 392 vCPU-hours."]}}